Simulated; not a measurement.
{"formula": "NaLi2Mg2SbO6", "space_group": "C2/m", "property": "band gap", "method": {"name": "HSE06, without phonons or spin–orbit coupling, but for the values that name the coupling", "program": "dft", "known_error": "In our tests on crystals other than halides to which it gave 4 to 6 eV, HSE06 missed 14 measured band gaps by 0.4 eV on average, nearly always too narrow, and 28 edges of absorption by as much, either way."}, "notes": ["HSE06's band edges were sought on its k-mesh, at points where the ground state's bands lie at or near their edges, and where its own levels pointed to a narrower gap. So a place that symmetry doesn't fix is usually taken from those bands, and is only rough.", "The change that spin–orbit coupling makes to the gap is from HSE06 made self-consistent with it.", "Coordinates of k are in the reciprocal axes of the conventional cell."], "structure": {"cell": {"a": 5.262, "b": 9.089, "c": 5.298, "beta": 107.38}, "sites": [["Na", "2a", 0, 0, 0], ["Li", "4g", 0, 0.3354, 0], ["Mg", "4h", 0, 0.1679, 0.5], ["Sb", "2d", 0, 0.5, 0.5], ["O", "4i", 0.2518, 0, 0.7167], ["O", "8j", 0.2197, 0.3386, 0.7194]], "relaxed_in": "r²SCAN", "starting_structure": "a calculated one from the Open Quantum Materials Database"}, "values": {"band_gap_eV": 5.49, "gap_type": "indirect", "valence_top_at": "near k = (0.39, 0.44, −0.11)", "conduction_bottom_at": "Γ", "least_direct_gap_eV": 5.65, "least_direct_gap_at": "Γ", "band_gap_with_spin_orbit_eV": 5.49, "least_direct_gap_with_spin_orbit_eV": 5.64}, "ground_state": {"method": "r²SCAN", "program": "dft", "energy_above_hull_meV_per_atom": 22, "band_gap_eV": 4.46, "band_gap_with_spin_orbit_eV": 4.47, "magnetic_order": "none"}, "run_times": {"this_property": ["HSE06 single point with band energies, 2 runs (12 atoms): 6 s (30 k-points, bands at 2 k-points) and 16 s (36 k-points, bands at 4 k-points) on 16 vCPUs (Intel Xeon).", "HSE06+SOC single point with band energies (12 atoms, 30 k-points, bands at 2 k-points): 45 s on 16 vCPUs (Intel Xeon).", "Together these used 18 vCPU-minutes."]}}